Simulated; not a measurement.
{"formula": "Ba2Pt3AgBi4", "space_group": "P-4m2", "property": "relaxed structure and formation energy", "method": {"name": "r²SCAN+rVV10", "program": "dft"}, "notes": ["A learned potential took the relaxation's first steps, and DFT finished it. No distortion of lower symmetry was looked for, except any that an order of spins or orbitals brings, so the crystal may be unstable against one.", "The hull is built from a list of measured and predicted phases of these elements, in the same method. Most of those were relaxed by a learned potential and then loosely by DFT, which in a few left the potential's cell as it was.", "In our tests the cohesive energies of 22 transition metals missed by 0.4 eV per atom on average, and a compound carries its elements' errors in proportion.", "Without spin–orbit coupling, which lowers free atoms of Tl, Pb, Bi and Po, the cohesive energy is too high.", "The states at the Fermi level are averaged over about 0.1 eV.", "A label such as Pt1 counts that element's sites, in the structure's order.", "The formation energy is relative to bcc Ba, fcc Pt, fcc Ag and rhombohedral Bi.", "Our list of phases has no other structure of this formula, so none was compared."], "structure": {"cell": {"a": 4.912, "c": 10.988}, "sites": [["Ba", "2g", 0, 0.5, 0.2422], ["Pt", "1a", 0, 0, 0], ["Pt", "2g", 0, 0.5, 0.6202], ["Ag", "1b", 0.5, 0.5, 0], ["Bi", "1c", 0.5, 0.5, 0.5], ["Bi", "1d", 0, 0, 0.5], ["Bi", "2g", 0, 0.5, 0.869]], "relaxed_in": "r²SCAN+rVV10", "before_relaxation": {"source": "a calculated one from the Alexandria database", "space_group": "P-4m2", "cell": {"a": 4.991, "c": 11.147}, "sites": [["Ba", "2g", 0, 0.5, 0.241], ["Pt", "1a", 0, 0, 0], ["Pt", "2g", 0, 0.5, 0.6209], ["Ag", "1b", 0.5, 0.5, 0], ["Bi", "1c", 0.5, 0.5, 0.5], ["Bi", "1d", 0, 0, 0.5], ["Bi", "2g", 0, 0.5, 0.8694]]}}, "values": {"formation_energy_eV_per_atom": -0.639, "energy_above_hull_meV_per_atom": 18, "cohesive_energy_eV_per_atom": 4.26, "band_gap_eV": 0.0, "states_at_fermi_level_per_eV_per_atom": 0.42, "unenhanced_sommerfeld_coefficient_mJ_per_K2_per_mol_of_atoms": 0.99, "density_g_per_cm3": 11.3, "volume_Å3_per_atom": 26.51, "magnetic_order": "none", "formation_energy_with_spin_orbit_eV_per_atom": -0.569, "band_gap_with_spin_orbit_eV": 0.0, "states_at_fermi_level_with_spin_orbit_per_eV_per_atom": 0.42, "dimensions_of_bonding": 3, "is_polar": false, "nearest_neighbours_Å": {"Pt–Bi": 2.73, "Ag–Bi": 2.85, "Ba–Pt": 3.62}, "neighbours": {"Ba": "6 Pt (2 at 3.62 and 4 at 3.79 Å), 2 Ag at 3.62 Å and 8 Bi (4 at 3.68 and 4 at 3.75 Å) [1 more Bi at 4.10 Å]", "Pt1": "4 Bi at 2.85 Å, 4 Ag at 3.47 Å and 4 Ba at 3.62 Å", "Pt2": "5 Bi (1 at 2.73 and 4 at 2.79 Å) and 4 Ba at 3.79 Å", "Ag": "4 Bi at 2.85 Å, 4 Pt at 3.47 Å and 4 Ba at 3.62 Å", "Bi1 and Bi2": "4 Pt at 2.79 Å, 4 Bi at 3.47 Å and 4 Ba at 3.75 Å", "Bi3": "3 Pt (1 at 2.73 and 2 at 2.85 Å), 2 Ag at 2.85 Å and 4 Ba at 3.68 Å [1 more Ba at 4.10 Å]"}, "lowest_mixture_of_other_formulas": [{"formula": "BaPt2Bi2", "space_group": "P2_1/m", "share_of_atoms": 0.5, "formation_energy_eV_per_atom": -0.691, "structure_is_by_analogy": true}, {"formula": "BaPtAgBi2", "space_group": "P2_1/m", "share_of_atoms": 0.5, "formation_energy_eV_per_atom": -0.623, "structure_is_from": "OQMD"}], "energy_above_that_mixture_meV_per_atom": 18}, "notes_on_the_results": {"notes": ["The values with spin–orbit coupling rest on a further run, with no atom moved. All the others leave it out. In our tests on four compounds of Pb, formation energies lay 0.12 eV per atom below measured enthalpies on average without the coupling, and 0.03 below with it. The coupling's change in the states at the Fermi level is only rough, above all near a band's edge, since its tetrahedra aren't corrected for the bands' curvature.", "No lower state came from starting with parallel or opposed spins."], "on_the_method": {"known_error": "On compounds with a large volume per atom in our tests, it missed measured formation enthalpies by 0.06 eV per atom and volumes by 1.7% on average. Its competing phases and elements may have used any of our builds. Put on one zero, their energies agreed within 0.13 meV per atom in nine of ten, but about one magnetic run in fifty ended in another state."}}, "run_times": {"relaxation_and_ground_state": ["The learned potential PET-MAD, first guess at the structure, which DFT may not use (10 atoms): 25 s on 4 vCPUs (Intel Xeon).", "r²SCAN+rVV10 single point, 7 runs (10 atoms): from 11 s (128 k-points, light settings) to 34 s (384 k-points) on 4 vCPUs, summing to 2.4 min.", "r²SCAN+rVV10 single point, 4 runs (spin-polarised, light settings): from 10 s (10 atoms, 128 k-points) to 27 s (20 atoms, 64 k-points) on 16 vCPUs (AMD EPYC), summing to 79 s.", "r²SCAN+rVV10 relaxation (10 atoms, 144 k-points, 4 steps): 12 s on 16 vCPUs (AMD EPYC).", "r²SCAN+rVV10 single point with band energies (10 atoms, 192 k-points, bands at 104 k-points): 16 s on 16 vCPUs (AMD EPYC).", "r²SCAN+rVV10 single point with density of states (10 atoms, 72 k-points, 576-point k-mesh for the density of states): 16 s on 16 vCPUs (AMD EPYC).", "r²SCAN+rVV10+SOC single point with density of states (10 atoms, 72 k-points, 576-point k-mesh for the density of states): 43 s on 16 vCPUs (AMD EPYC).", "Together these used 56 vCPU-minutes."]}}